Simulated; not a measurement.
{"formula": "In2TeSe2", "space_group": "I4_1md", "property": "second-order optical susceptibility", "method": {"name": "r²SCAN perturbation theory to third order, for the electrons at low frequency with the ions held, on the structure from r²SCAN+rVV10", "program": "The DFT code, with our own scripts for the figures over directions", "known_error": "In our tests on 17 crystals with gaps over 1.5 eV in r²SCAN, a main entry was typically 15% from the one measured with infrared light and at worst 3 times it, in NaNO₂, and small entries were far rougher."}, "notes": ["The response has local fields but no excitons, and keeps r²SCAN's own gap, which is about 1.8 eV on its k-mesh, though a mesh can miss the band edges.", "d is half of χ⁽²⁾, in Voigt's notation with x, y and z along a, b and c. Symmetry, and Kleinman's at low frequency, gives the entries that aren't listed, and all change sign in the inverted crystal.", "A powder's d is Kurtz and Perry's root mean square over orientations, which ignores phase matching. The largest d is a size, without its sign.", "The values leave out spin–orbit coupling.", "The remaining notes are on the crystal's structure and ground state.", "The gap in r²SCAN+rVV10 is typically 20 to 30% too narrow, by our tests.", "With spin–orbit coupling a gap in r²SCAN+rVV10 is usually too narrow, so it needn't be nearer the real one than the gap without."], "values": {"powder_d_pm_per_V": 6.66, "largest_d_with_pump_and_harmonic_polarised_alike_pm_per_V": 15.8, "light_polarised_for_that_d": "along c", "d_pm_per_V": {"d33": 15.8, "d31": -3.83}, "refractive_indices_for_light_polarised": {"across c": 2.467, "along c": 2.387}, "miller_ratio_pm_per_V": 0.055}, "structure": {"cell": {"a": 7.698, "c": 11.441}, "sites": [["In", "8b", 0, 0.2301, 0], ["Te", "4a", 0, 0, 0.5944], ["Se", "8b", 0, 0.2458, 0.2265]], "relaxed_in": "r²SCAN+rVV10", "starting_structure": "a calculated one, made by putting other elements into a structure from the Materials Project or the Crystallography Open Database and relaxing it with the learned potential PET-OMat"}, "ground_state": {"method": "r²SCAN+rVV10", "program": "dft", "energy_above_hull_meV_per_atom": 9, "magnetic_order": "none"}, "notes_on_the_results": {"notes": ["Miller's ratio is the powder's d over the cube of the mean linear susceptibility. The run bounds its own numerical error at 0.01 pm/V in an entry of d."]}, "run_times": {"this_property": ["r²SCAN DFPT Raman tensors and χ⁽²⁾ with their ground state (10 atoms, 3×3×3 k-mesh, 5×5×5 k-mesh for the density and further k-points of its own for the field's response): 7.7 min on 16 vCPUs (AMD EPYC)."]}}